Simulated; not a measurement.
{"series": "Guests making the same hops into vacancies of amorphous Cu₅₀Ta₅₀, in which only the guest changes", "guest": "Ta", "host": "amorphous Cu₅₀Ta₅₀", "what": "One Ta atom on a site of Cu or Ta, hopping into a vacancy of that site's element beside it. A real glass needn't diffuse by vacancies, which can close up, above all when it's warm.", "method": "Plane-wave PAW DFT in our DFT code, in neutral cells at the host's own lattice, with a Gaussian smearing of 0.1 eV and no vibrational terms. r²SCAN relaxed the atoms to about 0.025 eV/Å, and ran climbing-image elastic bands to 0.06, at the one k-point (¼, ¼, ¼) and without the program's default test that a top has only one unstable direction. Its energies are single points with a search for lower electronic states, on a shifted 2×2×2 mesh, with a smooth cutoff centred on 510 eV, and are extrapolated to no smearing. PBEsol and RPBE have the same structures, scaled to the host's volume in that functional, with no relaxation or search of their own, so a very low barrier can come out negative. They start from r²SCAN's state, or for a foreign guest from V to Ni afresh, with a moment on it.", "search": "The learned potential PET-MAD-S 1.6 tried 24 random vacancies, each with up to three of its nearest like atoms. 12 stayed open at both ends of a hop with a barrier, and each took its easiest such hop. r²SCAN ran 10 of them for the host's own atom, and these are among those that it confirmed. So they aren't a fair sample of all its sites, and probably favour that atom over a guest. A guest starts from that atom's band. The potential also relaxed three bowed paths for it, and r²SCAN ran the lowest that went another way, if that was about as low. Other neighbours' hops, and the vacancy's way back round the guest, weren't tried.", "definitions": "The substitution energy is that of exchanging a host atom for the guest, with both elements as reservoirs. It and the binding count from any lower state to which the host relaxed once its atom was put back (host_settled_by_eV). A vacancy's formation energy is against its own element too. The binding is positive where the guest makes the vacancy cheaper to form. The barrier is the path's top over its start. The activation over the host's own atom is the guest's barrier, less that atom's on the same hop and less the binding. An element's reference is its crystal, relaxed in each functional: body-centred cubic Ta; face-centred cubic Cu. A rate is (kT/h) exp(−barrier/kT), with that prefactor assumed, for a guest that is already at the start. It ignores the hop back, and so is no rate of diffusion. Neighbours lie within 0.45 Å of the sum of the two covalent radii. Charges and volumes are Bader's, and are null where the program warned of unstable basins at or beside the guest, and for Be, whose charges proved erratic. Moments are Hirshfeld's, and in a host that is otherwise no magnet a small one on the cell alone may be an artefact. atoms_near lists those within 3.6 Å of the guest, by their x, y and z from it in Å. band is at the one k-point, and gives each image's distance of the guest from its start in Å, and its energy in eV. Of the other bands, an unfinished one was usually stopped as too high, so its top is no saddle, and one to no well ends under 0.05 eV below its top. band's_warnings are the program's own codes. estimated_change_at_a_relaxed_volume_eV comes from the pressures and the bulk modulus, and isn't included in any value.", "lab_check": "This missed its check. In 14 cases in glasses of metals alone, changes between guests in the main method's mean activation over the host's own atom were set against those in measured activation energies of diffusion (Hahn et al., 1987; Dörner and Mehrer, 1991; Sharma et al., 1994; Faupel et al., 2003). They were off by a mean of 0.28 eV, or 99% of their measured size, and 3 of the 6 over 0.3 eV had the right sign. No barrier, binding, substitution energy or vacancy's energy was checked by itself.", "known_errors": "Sites differ, and one guest's barriers in one host scatter by a median 60% of their mean. A missed path leaves a barrier too high. Twice as many bowed paths from another seed moved 48 barriers by a mean of 0.000 eV (0.0% of their mean size). Going from the one k-point to the mesh moved 1309 barriers of voids and vacancies by a mean of 0.05 eV (5% of their mean size), and a 3×3×3 mesh then moved 16 voids' barriers by a mean of 0.02 eV (1% of their mean size). VASP's r²SCAN, on the same structures, differed from 23 barriers by a mean of 0.005 eV (0.5% of their mean size). The test of a top's order left 13 voids' barriers unchanged, 12 of them in metallic glasses. Three more, in trial cells of nitrides, gave no comparison, as the repeat found a lower start. No larger cell was tried.", "the_host": {"cells": "3 periodic cells with no surface, chosen from four or five for a low energy and no strong Bragg peak, though so small a cell can be partly ordered or demixed. Learned potentials quenched them from the melt (NEP89, under 1 GPa, at about 2 K/ps; PET-MAD-S 1.6 at about 50 K/ps). The learned PET-MAD-S 1.6 annealed each briefly and kept whichever of 550 or more local disturbances, swaps of unlike atoms among them, lowered it, and r²SCAN relaxed it to about zero stress. Such a glass can still settle further, and a deposited film can be more porous, less pure or crystalline.", "atoms_in_a_cell": {"Cu": 50, "Ta": 50}, "in_r²SCAN_without_spin": {"density_g_cm3": 13.54, "one_cell's_rough_bulk_modulus_GPa": 190, "states_at_the_Fermi_level_per_eV_and_atom": 0.66}}, "over_the_hops": {"on_Cu_sites": {"substitution_energy_eV": {"count": 2, "mean": {"r²SCAN": 0.67, "PBEsol": 0.65, "RPBE": 0.58}, "r²SCAN's_range": [0.52, 0.82], "r²SCAN's_standard_error": 0.15, "methods'_agreement_beyond_0.05_eV": {"on_each_member's_sign": {"agree": 2, "disagree": 0}, "on_each_pair's_order": {"agree": 1, "disagree": 0}}}, "binding_to_the_vacancy_eV": {"count": 1, "mean": {"r²SCAN": -0.17, "PBEsol": -0.13, "RPBE": -0.16}, "methods'_agreement_beyond_0.05_eV": {"on_each_member's_sign": {"agree": 1, "disagree": 0}}}, "barrier_eV": {"count": 1, "mean": {"r²SCAN": 0.71, "PBEsol": 0.68, "RPBE": 0.59}, "methods'_agreement_beyond_0.05_eV": {"on_each_member's_sign": {"agree": 1, "disagree": 0}}}, "activation_over_the_host's_own_atom_eV": {"count": 1, "mean": {"r²SCAN": -0.25, "PBEsol": -0.29, "RPBE": -0.22}, "methods'_agreement_beyond_0.05_eV": {"on_each_member's_sign": {"agree": 1, "disagree": 0}}}}, "on_Ta_sites": {"barrier_eV": {"count": 2, "mean": {"r²SCAN": 0.42, "PBEsol": 0.38, "RPBE": 0.41}, "r²SCAN's_range": [0.22, 0.62], "r²SCAN's_standard_error": 0.2, "methods'_agreement_beyond_0.05_eV": {"on_each_member's_sign": {"agree": 2, "disagree": 0}, "on_each_pair's_order": {"agree": 1, "disagree": 0}}}}}, "hops": [{"hop": 1, "cell": 1, "between_sites_of": "Cu", "no_barrier": "From both sites the guest relaxed to within 1 Å of one place, so it makes no hop between them.", "no_binding": "The guest's places with and without the vacancy are 1.6 Å apart, so the difference between two sites might count as binding.", "doubts": ["At the start, the guest lies over 1 Å from its place in the hop of the host's own atom."], "substitution_energy_eV": {"r²SCAN": 0.52, "PBEsol": 0.51, "RPBE": 0.44}, "barrier_of_the_host's_own_atom_eV": {"r²SCAN": 0.41, "PBEsol": 0.36, "RPBE": 0.22}, "vacancy's_formation_energy_with_no_guest_eV": {"r²SCAN": 1.81, "PBEsol": 1.83, "RPBE": 1.63}, "in_r²SCAN": {"with_no_vacancy": {"distance_from_the_site_Å": 0.2, "neighbours": {"Cu": {"count": 5, "shortest_Å": 2.48, "mean_Å": 2.68}, "Ta": {"count": 8, "shortest_Å": 2.74, "mean_Å": 2.99}}, "charge_e": null, "moment_μB": 0.0}, "at_the_start": {"neighbours": {"Cu": {"count": 2, "shortest_Å": 3.04, "mean_Å": 3.23}, "Ta": {"count": 12, "shortest_Å": 2.63, "mean_Å": 3.12}}, "charge_e": 0.16, "volume_Å³": 19.0, "moment_μB": 0.0, "atoms_near": "Ta 2.11 -0.97 1.23; Ta -2.54 0.99 -0.27; Ta 1.97 -0.55 -2.00; Ta -0.90 2.10 1.76; Ta 0.58 -2.78 -0.90; Cu -0.76 1.68 -2.41; Ta -1.12 -0.91 -2.69; Ta -2.33 -1.94 -0.44; Ta -2.12 -0.48 2.23; Ta -0.28 -2.67 1.85; Ta 2.72 1.76 0.31; Cu -0.93 3.23 -0.63"}}}, {"hop": 2, "cell": 1, "between_sites_of": "Ta", "barrier_eV": {"r²SCAN": 0.62, "PBEsol": 0.58, "RPBE": 0.61}, "end_over_start_eV": {"r²SCAN": 0.21, "PBEsol": 0.19, "RPBE": 0.2}, "vacancy's_formation_energy_with_no_guest_eV": {"r²SCAN": 2.24, "PBEsol": 2.27, "RPBE": 2.0}, "log10_of_the_hop's_rate_per_s": {"100 °C": {"r²SCAN": 4.5, "PBEsol": 5.1, "RPBE": 4.6, "spread": 0.6}, "400 °C": {"r²SCAN": 8.5, "PBEsol": 8.8, "RPBE": 8.6, "spread": 0.3}}, "in_r²SCAN": {"at_the_start": {"neighbours": {"Cu": {"count": 4, "shortest_Å": 2.64, "mean_Å": 2.69}, "Ta": {"count": 9, "shortest_Å": 2.81, "mean_Å": 3.12}}, "charge_e": null, "moment_μB": 0.0, "atoms_near": "Cu 0.97 -2.00 1.43; Cu -0.12 -0.74 -2.58; Cu -0.98 -0.71 2.42; Cu -0.04 1.61 -2.21; Ta 1.40 2.43 0.20; Ta -2.89 0.52 0.79; Ta 1.87 -2.18 -1.05; Ta -2.47 0.42 -1.77; Ta -0.69 1.99 2.32; Ta -1.36 2.84 -0.16; Ta 1.52 0.29 2.79; Ta 2.46 0.63 -2.07; Ta 3.31 0.06 0.60"}, "at_the_top": {"neighbours": {"Cu": {"count": 6, "shortest_Å": 2.56, "mean_Å": 2.96}, "Ta": {"count": 9, "shortest_Å": 2.82, "mean_Å": 3.35}}, "charge_e": 0.8, "volume_Å³": 18.5, "moment_μB": 0.0, "atoms_near": "Cu 0.59 0.10 -2.49; Cu 1.69 -1.16 1.69; Cu -0.25 0.10 2.67; Ta -1.87 1.36 -1.61; Ta -2.27 1.36 1.04; Ta 2.58 -1.27 -0.79; Cu 0.68 2.34 -1.87; Ta 0.52 -3.24 0.20; Cu -0.42 -2.30 2.44; Cu -1.56 -2.74 -1.26; Ta -3.29 -0.95 -0.61; Cu -2.47 -0.87 2.33"}, "moving_most_across_the_top": "the guest", "at_the_end": {"neighbours": {"Cu": {"count": 7, "shortest_Å": 2.67, "mean_Å": 2.87}, "Ta": {"count": 7, "shortest_Å": 2.78, "mean_Å": 3.07}}, "charge_e": 0.73, "volume_Å³": 17.5, "moment_μB": 0.0}, "jump_Å": 2.06, "neighbours_left_behind": 7, "other_atoms_that_moved_over_1_Å": [], "band": [[0.0, 0.0], [0.2, 0.11], [0.6, 0.4], [1.1, 0.65], [1.5, 0.52], [1.9, 0.24], [2.1, 0.13]], "moved_with_spin": false, "rise_in_the_cell's_pressure_from_start_to_top_GPa": -0.18, "estimated_change_at_a_relaxed_volume_eV": {"barrier": -0.01}}}, {"hop": 3, "cell": 2, "between_sites_of": "Ta", "barrier_eV": {"r²SCAN": 0.22, "PBEsol": 0.18, "RPBE": 0.2}, "end_over_start_eV": {"r²SCAN": -0.53, "PBEsol": -0.49, "RPBE": -0.5}, "vacancy's_formation_energy_with_no_guest_eV": {"r²SCAN": 2.41, "PBEsol": 2.34, "RPBE": 2.19}, "log10_of_the_hop's_rate_per_s": {"100 °C": {"r²SCAN": 10.0, "PBEsol": 10.4, "RPBE": 10.2, "spread": 0.4}, "400 °C": {"r²SCAN": 11.5, "PBEsol": 11.8, "RPBE": 11.7, "spread": 0.3}}, "in_r²SCAN": {"at_the_start": {"neighbours": {"Cu": {"count": 7, "shortest_Å": 2.55, "mean_Å": 2.85}, "Ta": {"count": 6, "shortest_Å": 2.85, "mean_Å": 3.06}}, "charge_e": 0.57, "volume_Å³": 17.7, "moment_μB": 0.0, "atoms_near": "Cu 0.79 -1.45 1.94; Cu 0.74 1.08 2.27; Cu 2.22 0.79 -1.35; Cu -1.98 1.74 -0.68; Ta -0.45 -2.80 -0.28; Ta -2.04 -0.57 -1.97; Cu -1.48 1.89 1.62; Ta 0.66 -1.34 -2.51; Ta 0.60 2.87 -0.01; Ta 0.08 1.52 -2.53; Cu 2.91 -0.82 0.74; Cu 2.77 1.60 0.94"}, "at_the_top": {"neighbours": {"Cu": {"count": 5, "shortest_Å": 2.54, "mean_Å": 2.75}, "Ta": {"count": 8, "shortest_Å": 2.72, "mean_Å": 3.18}}, "charge_e": 0.64, "volume_Å³": 18.1, "moment_μB": 0.0, "atoms_near": "Cu 1.57 -1.24 1.56; Cu -1.33 2.02 -1.00; Cu 1.41 1.24 1.89; Cu -0.81 2.19 1.32; Ta -1.38 -0.38 -2.31; Ta 0.24 -2.74 -0.57; Ta -2.50 -1.91 -0.20; Ta 1.31 -1.16 -2.71; Cu 2.79 0.83 -1.40; Ta 1.28 2.99 -0.28; Ta -0.89 -2.37 2.14; Ta 0.79 1.69 -2.77"}, "moving_most_across_the_top": "the guest", "at_the_end": {"neighbours": {"Cu": {"count": 6, "shortest_Å": 2.57, "mean_Å": 2.87}, "Ta": {"count": 8, "shortest_Å": 2.75, "mean_Å": 3.11}}, "charge_e": 0.59, "volume_Å³": 17.5, "moment_μB": 0.0}, "jump_Å": 1.97, "neighbours_left_behind": 6, "other_atoms_that_moved_over_1_Å": [], "band": [[0.0, 0.0], [0.3, 0.08], [0.8, 0.18], [1.2, 0.03], [1.6, -0.28], [1.8, -0.5], [2.0, -0.56]], "moved_with_spin": false, "rise_in_the_cell's_pressure_from_start_to_top_GPa": -0.07, "estimated_change_at_a_relaxed_volume_eV": {"barrier": -0.01}}}, {"hop": 4, "cell": 3, "between_sites_of": "Cu", "barrier_eV": {"r²SCAN": 0.71, "PBEsol": 0.68, "RPBE": 0.59}, "end_over_start_eV": {"r²SCAN": 0.21, "PBEsol": 0.2, "RPBE": 0.08}, "substitution_energy_eV": {"r²SCAN": 0.82, "PBEsol": 0.78, "RPBE": 0.73}, "binding_to_the_vacancy_eV": {"r²SCAN": -0.17, "PBEsol": -0.13, "RPBE": -0.16}, "activation_over_the_host's_own_atom_eV": {"r²SCAN": -0.25, "PBEsol": -0.29, "RPBE": -0.22}, "barrier_of_the_host's_own_atom_eV": {"r²SCAN": 1.14, "PBEsol": 1.1, "RPBE": 0.97}, "vacancy's_formation_energy_with_no_guest_eV": {"r²SCAN": 0.45, "PBEsol": 0.48, "RPBE": 0.47}, "log10_of_the_hop's_rate_per_s": {"100 °C": {"r²SCAN": 3.2, "PBEsol": 3.7, "RPBE": 4.9, "spread": 1.7}, "400 °C": {"r²SCAN": 7.8, "PBEsol": 8.0, "RPBE": 8.7, "spread": 0.9}}, "in_r²SCAN": {"with_no_vacancy": {"distance_from_the_site_Å": 0.1, "neighbours": {"Cu": {"count": 6, "shortest_Å": 2.51, "mean_Å": 2.68}, "Ta": {"count": 6, "shortest_Å": 2.58, "mean_Å": 2.81}}, "charge_e": 0.24, "volume_Å³": 15.7, "moment_μB": 0.0}, "at_the_start": {"neighbours": {"Cu": {"count": 5, "shortest_Å": 2.53, "mean_Å": 2.65}, "Ta": {"count": 6, "shortest_Å": 2.59, "mean_Å": 2.8}}, "charge_e": 0.14, "volume_Å³": 16.5, "moment_μB": 0.0, "atoms_near": "Cu -0.83 0.56 -2.32; Cu 1.30 1.52 1.61; Ta 1.67 -1.43 1.37; Cu 1.36 2.06 -0.88; Cu -1.19 -2.19 0.91; Ta -1.32 0.14 2.33; Ta 1.41 -0.89 -2.11; Ta -2.68 -0.16 -0.57; Ta -1.19 2.50 -0.20; Cu -1.03 -2.21 -1.53; Ta 3.29 0.34 -0.12; Cu 0.88 -0.11 3.39"}, "at_the_top": {"neighbours": {"Cu": {"count": 4, "shortest_Å": 2.51, "mean_Å": 2.66}, "Ta": {"count": 8, "shortest_Å": 2.52, "mean_Å": 3.06}}, "charge_e": 0.38, "volume_Å³": 17.5, "moment_μB": 0.0, "atoms_near": "Cu -2.02 -1.05 -1.04; Cu -1.71 -0.99 1.55; Ta 1.47 1.06 -1.75; Cu -0.92 2.03 -1.41; Ta 1.27 0.07 2.36; Ta 2.66 -1.07 -0.05; Cu -0.62 -0.19 -2.93; Ta 0.28 -2.94 1.15; Ta -2.95 1.25 0.00; Ta -1.45 1.39 2.53; Ta 0.26 -2.80 -1.93; Ta 2.91 1.69 0.73; Cu 1.04 3.31 -0.28"}, "moving_most_across_the_top": "the guest", "at_the_end": {"neighbours": {"Cu": {"count": 4, "shortest_Å": 2.57, "mean_Å": 2.78}, "Ta": {"count": 9, "shortest_Å": 2.68, "mean_Å": 3.04}}, "charge_e": 0.2, "volume_Å³": 17.5, "moment_μB": 0.0}, "jump_Å": 2.94, "neighbours_left_behind": 7, "other_atoms_that_moved_over_1_Å": [], "band": [[0.0, 0.0], [0.3, 0.03], [0.7, 0.18], [1.6, 0.69], [2.0, 0.59], [2.5, 0.34], [2.8, 0.24], [2.9, 0.27]], "band's_warnings": ["neb_end_point"], "moved_with_spin": false, "rise_in_the_cell's_pressure_from_start_to_top_GPa": 0.14, "estimated_change_at_a_relaxed_volume_eV": {"barrier": 0.0}}}], "run_times": ["r²SCAN relaxations and elastic bands in our DFT code, for a hop into a vacancy, 3 runs (99 atoms): 32 to 36 s each on one H200.", "searches for lower electronic states, and single points in r²SCAN, PBEsol and RPBE, in our DFT code, 6 runs (99 to 100 atoms): 49 to 163 s each on one H200.", "a search for paths on the learned potential PET-MAD-S 1.6, 2 runs (99 atoms): 37 to 528 s each on 4 vCPUs (AMD EPYC).", "r²SCAN relaxations and elastic bands in our DFT code, for a hop into a vacancy, 2 runs (99 atoms): 418 to 822 s each on 16 vCPUs (AMD EPYC).", "searches for lower electronic states, and single points in r²SCAN, PBEsol and RPBE, in our DFT code, 3 runs (99 to 100 atoms): 58 to 145 s each on one H100.", "r²SCAN relaxations in our DFT code, of a guest on the host's site, 2 runs (100 atoms): 189 to 199 s each on 8 vCPUs (AMD EPYC).", "searches for lower electronic states, and single points in r²SCAN, PBEsol and RPBE, in our DFT code, 2 runs (100 atoms): 3,138 to 4,151 s each on 16 vCPUs (AMD EPYC 9755, Intel Xeon).", "r²SCAN relaxations and elastic bands in our DFT code, for a hop into a vacancy (99 atoms): 32 s on one H100.", "r²SCAN relaxation of an element's crystal in our DFT code, 2 runs (1 atoms): 9 to 11 s each on 8 vCPUs (AMD EPYC).", "PBEsol relaxation of an element's crystal in our DFT code, 2 runs (1 atoms): 7 to 8 s each on 8 vCPUs (AMD EPYC).", "RPBE relaxation of an element's crystal in our DFT code, 2 runs (1 atoms): 8 to 9 s each on 8 vCPUs (AMD EPYC)."]}